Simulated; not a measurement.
{"formula": "LiMnVO4", "space_group": "Cmcm", "property": "altermagnetism and spin splitting", "method": {"name": "r²SCAN+U (U = 1.7 eV on Mn and 1 eV on V)", "program": "dft", "known_error": "Its classing of a given order agreed with a second analysis for all 137 antiferromagnets in our tests, so it is as sure as the calculated order and structure."}, "notes": ["The remaining notes are on the crystal's structure and ground state.", "In our tests on oxides of divalent Mn or Ni, the gap in r²SCAN with a U was mostly too narrow, by up to 1.8 eV.", "r²SCAN+U can choose the wrong magnetic order, or give one to a crystal that really has none."], "structure": {"cell": {"a": 5.781, "b": 8.685, "c": 6.302}, "sites": [["Li", "4c", 0, 0.3383, 0.25], ["Mn", "4a", 0, 0, 0], ["V", "4c", 0, 0.6442, 0.25], ["O", "8f", 0, 0.2445, 0.5296], ["O", "8g", 0.2372, 0.5195, 0.25]], "relaxed_in": "r²SCAN+U (U = 1.7 eV on Mn and 1 eV on V)", "starting_structure": "a measured one from the Crystallography Open Database"}, "values": {"is_altermagnet": false, "largest_spin_moment_within_a_sphere_μB": 4.19, "best_other_order_less_best_altermagnet_meV_per_magnetic_atom": -2.7}, "ground_state": {"method": "r²SCAN+U", "program": "dft", "energy_above_hull_meV_per_atom": 0, "magnetic_order": "antiferromagnetic"}, "notes_on_the_results": {"notes": ["In the calculated order, spins are opposed in all of the Mn–Mn pairs at 3.15 Å. The real crystal's pattern can be another.", "It isn't an altermagnet, since a translation takes one spin's atoms to the other's, which makes the two spins' bands the same at every k-point. Of the orders that were searched, the best altermagnet lies 2.7 meV per Mn higher. That compares the best order of each sort on the structure and k-points of the search's rougher runs, and so leaves out what each gains by relaxing."]}}